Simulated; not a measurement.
{"formula": "Ag3PdCl6F2", "space_group": "C2/m", "property": "band gap", "method": {"name": "HSE06, without phonons or spin–orbit coupling", "program": "dft", "known_error": "We have no test on such magnets, and in our tests on 44 magnetic insulators of 3d metals HSE06 missed the measured gap by 0.7 eV on average."}, "notes": ["The least direct gap is taken within one spin.", "Coordinates of k are in the reciprocal axes of the conventional cell.", "The remaining notes are on the crystal's structure and ground state.", "Without a U, r²SCAN can turn an insulating oxide or halide with moments into a metal.", "r²SCAN can give a metal moments that are too large, or that the real one lacks, and can choose the wrong order."], "caution": "The crystal's structure or ground state is in some doubt; see the notes after the results.", "structure": {"cell": {"a": 13.381, "b": 6.874, "c": 5.846, "beta": 108.5}, "sites": [["Ag", "2a", 0, 0, 0], ["Ag", "4f", 0.25, 0.25, 0.5], ["Pd", "2d", 0, 0.5, 0.5], ["Cl", "4i", 0.3905, 0, 0.7383], ["Cl", "8j", 0.1015, 0.2564, 0.7478], ["F", "4i", 0.1479, 0, 0.2654]], "relaxed_in": "r²SCAN", "starting_structure": "a calculated one from the Alexandria database"}, "values": {"band_gap_eV": 0.18, "gap_type": "indirect", "valence_top_at": "zone-boundary point k = (0, 0, 0.5)", "conduction_bottom_at": "zone-boundary point k = (1, 0, 0)", "least_direct_gap_eV": 0.3, "least_direct_gap_at": "zone-boundary point k = (0, 0, 0.5)", "sizes_of_the_largest_moments_within_atomic_spheres_μB": {"Ag": 0.39, "F": 0.12}}, "ground_state": {"method": "r²SCAN", "program": "dft", "energy_above_hull_meV_per_atom": 55, "band_gap_eV": 0.0, "magnetic_order": "ferromagnetic", "kind_of_order_is_decided_in_this_method": false}, "notes_on_the_results": {"notes": ["Both edges belong to the minority spin.", "The remaining notes are on the crystal's structure and ground state.", "The magnetic order is undecided, since the lowest states are too close to rank with confidence."]}, "run_times": {"this_property": ["HSE06 single point with band energies, 3 runs (12 atoms, 60 k-points, spin-polarised): from 56 s (bands at 9 k-points) to 96 s (bands at 5 k-points) on 16 vCPUs (Intel Xeon), summing to 3.6 min.", "PBEsol+U single point, 2 runs (12 atoms, 12 k-points, spin-polarised): 9 s each on 4 vCPUs (Intel Xeon).", "PBEsol+U search for the lowest filling of the orbitals (12 atoms, 12 k-points, spin-polarised, light settings): 9 s on 4 vCPUs (Intel Xeon).", "Together these used 60 vCPU-minutes."]}}